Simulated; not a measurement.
{"formula": "CaLa2In2", "space_group": "P4/mbm", "property": "plasma frequency and Fermi velocity", "method": {"name": "r²SCAN", "program": "The DFT code and BoltzTraP2 26.3.1", "known_error": "In our tests on 28 metals, its plasma frequencies missed the measured ones by 13% in the median and were mostly too high, most of all in the magnets Fe and FeSn, at 1.7 and 2.6 times the measured."}, "notes": ["BoltzTraP2 interpolated the bands from 420 irreducible k-points. The sums over the Fermi surface are at 300 K, without spin–orbit coupling. The plasma frequency is Drude's, unscreened. All electrons are taken to have one mean free path λ, which isn't calculated. Correlations that make electrons heavier are left out.", "These are the figures of the magnetic order that is given, and can change much with that order.", "The remaining notes are on the crystal's structure and ground state.", "r²SCAN can give a metal moments that are too large, or that the real one lacks, and can choose the wrong order."], "values": {"plasma_frequency_eV": 1.98, "rms_fermi_velocity_1e5_m_per_s": 2.61, "resistivity_times_mean_free_path_1e-16_ohm_m2": 34.2, "lowest_plasma_frequency_eV": 1.38, "highest_plasma_frequency_eV": 2.82, "resistivity_times_mean_free_path_along_best_axis_1e-16_ohm_m2": 17.4, "resistivity_times_mean_free_path_along_worst_axis_1e-16_ohm_m2": 66.1, "spin_polarisation_of_current_percent": 10}, "structure": {"cell": {"a": 8.631, "c": 4.538}, "sites": [["Ca", "2a", 0, 0, 0], ["La", "4h", 0.1727, 0.6727, 0.5], ["In", "4g", 0.3768, 0.8768, 0]], "relaxed_in": "r²SCAN", "starting_structure": "a calculated one from the Alexandria database"}, "ground_state": {"method": "r²SCAN", "program": "dft", "energy_above_hull_meV_per_atom": 49, "magnetic_order": "ferromagnetic", "kind_of_order_is_decided_in_this_method": false}, "notes_on_the_results": {"notes": ["The plasma frequency is 1.38 eV in the ab plane and 2.82 along c, with a root mean square of 1.98.", "The resistivity times λ is 66.1 × 10⁻¹⁶ Ω m² in the ab plane and 17.4 along c, with a harmonic mean of 34.2.", "The mean plasma frequency is 1.46 eV for the majority spin and 1.33 eV for the minority spin, which add in squares. In these sums the two spins have 0.37 and 0.38 states per eV and atom, with root-mean-square velocities of 2.75 and 2.47 × 10⁵ m/s. With one relaxation time, the current's spin polarisation is 10%, in favour of the majority spin."]}, "run_times": {"this_property": ["r²SCAN single point with band energies, 7 runs (10 atoms, 252 k-points, spin-polarised): from 22 s (bands at 36 k-points) to 60 s (bands at 320 k-points) on 16 vCPUs (AMD EPYC), summing to 5.0 min.", "BoltzTraP2, band interpolation and Boltzmann transport, 4 runs (10 atoms, 17 bands): from 5 s (36 irreducible k-points) to 5 s (420 irreducible k-points) on 4 vCPUs (AMD EPYC), summing to 20 s.", "Together these used 81 vCPU-minutes."]}}